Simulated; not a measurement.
{"series": "Cl atoms in place of O in amorphous Ga–Zn oxide (Ga:Zn = 1:1)", "what_changes": "the site, named by the metals about the O that was taken out", "about": "These values are gathered from the members' own records, and the series may have further members that aren't given here. A pair of members is compared in the methods that have both. The methods disagree on it if two put it in opposite orders, each by more than any stated margin, and it's otherwise too close to tell if one is within that margin. Signs are counted likewise. A percentage is null where the mean size is within the margin. Agreement between methods doesn't show that they're right.", "quantities": [{"quantity": "the level (+1/−1) from the conduction edge, in eV", "methods_and_checks": ["Plane-wave PAW DFT in our DFT code, in periodic amorphous cells of about 72 metal atoms that a learned potential quenched and r²SCAN relaxed. r²SCAN found the structures, and the hybrids are single points there. DD-PBE0 has 1/ε∞ of exact exchange, and HISS is a double range-separated hybrid. Each site is an O that was chosen at random, apart from its cell's others. \"HSE06, relaxed\" is no single point, but has each structure converged again in HSE06. At each charge DFT relaxed starting structures about the site. Where a first round of those gave a form of the wanted sort, with an even number of electrons, a learned potential proposed more. The lowest form of that sort was taken, which needn't be the lowest in the cell. Where hops were searched, it then settled, step by step, into any lower minimum that it reaches with its charge kept, either over less than 0.2 eV or, if that minimum is no hop away, by a way no higher than its lowest hop. The film wasn't annealed about it. At +1 it's the ion Cl⁻ at the chosen O's site, or within 2.5 Å of it. At −1, r²SCAN searched for a form that traps two further electrons on metals, of which one lies within 4.2 Å of that site or of the ion. Where there is none, or the level (+1/−1) lies over the conduction edge, it's a shallow donor as far as this search shows, and any such trap is at most metastable. Its starts had the ion at or beside its site, so that form and level are for an ion that has had no time to diffuse away. Parting into a neutral vacancy and a distant ion is often lower, and is estimated apart, where both were calculated. That adds the vacancy's formation energy to that of the added ion that is its cell's lowest in r²SCAN, with no interaction or barrier. Charge 0 wasn't searched, since all three traps of one electron that we tested gave it to the band in a larger cell. A formation energy has the Fermi level at the same method's conduction edge, counts Cl from ½Cl₂ and O from ½O₂ at rest, and has Kumagai and Oba's correction for a charge's images. A level (q/q′) is the Fermi level at which those charges' lowest forms tie. Unless they say otherwise, levels are counted from the same method's conduction edge in the perfect cell, with its atoms at rest, so a positive one is in the band. The valence edge is that cell's highest filled level, and a level under it means that the holes would rather be in the band. Two charges' forms may lie at different places, and what is calculated from both then includes the energy of that move. A site that has no such form, as one that traps nothing, has no value. At 30 sites of ten such defects in three compositions, r²SCAN's search was repeated with up to twice the starts and other random shakes. Of their 55 forms, 51 kept their energy within 0.05 eV. The other four differed by 0.3 to 0.5 eV (20 to 35% of r²SCAN's mean gap), two each way, so a search can miss a lower form. The two that fell were among the five traps beside F or Cl, so the level (+1/−1) may well be too high, there by 0.15 eV. In cells four times as large, relaxed again in r²SCAN at the lower cutoff and with no new search, 55 formation energies moved by 0.13 eV, and 39 levels by 0.12 (root mean squares; both about 9% of that gap). Those of charged added O, of two holes and of two trapped electrons moved by up to 0.5. At the same structures, 16 r²SCAN levels differed in VASP by 0.04 eV, and 47 formation energies by 0.08 (root mean squares; 3 and 6% of that gap). At 15 sites this defect's formation energy at +1 was higher there, by 0.13 eV (9%) on average, for a reason that we haven't traced. From each method's conduction edge, 27 two-electron levels of added O, and of N, F or Cl in an O's place, lay on average 0.60 eV higher in r²SCAN than in the RPA with G₀W₀'s edge, and 0.42 higher in HSE06 (20 and 14% of G₀W₀'s gap). DD-PBE0's and HISS's differed from the RPA's by 2 and 4% of it (root mean squares). No energy or level of this defect in an amorphous film was compared with a measurement, so those and their trends with composition are unchecked. In crystals, the enthalpies of making ZnCl₂, GaCl₃ and InCl₃ from their metals' oxides and Cl₂, with O₂ given off, were compared with measured ones, at 298 K and with r²SCAN's harmonic modes. HSE06's were 0.06 eV off for each Cl (a root mean square; 25% of these small enthalpies), within our bar of 0.2 eV, r²SCAN's 28%, DD-PBE0's 24% and HISS's 9%. HSE06's changes between metals were off by 12% of the measured changes, within our bar of 50%. None has dispersion, which would lower these open crystals, so errors may cancel there. HSE06's gap of amorphous InGaZnO₄ is 21% under measured ones, and DD-PBE0's and HISS's are 8 to 9% over."], "members": [{"member": "cell 1, site 138 (Ga2Zn2)", "r²SCAN": 0.49, "HSE06": 0.21, "DD-PBE0": -0.31, "HISS": -0.15, "HSE06, relaxed": 0.19}, {"member": "cell 2, site 115 (Ga2Zn)", "note": "One of its forms is shallow in r²SCAN.", "HSE06": 0.29, "DD-PBE0": -0.2, "HISS": 0.02, "HSE06, relaxed": 0.28}, {"member": "cell 3, site 78 (GaZn2)", "note": "Its charges' forms lie 2.7 Å apart.", "r²SCAN": -0.04, "HSE06": -0.33, "DD-PBE0": -0.81, "HISS": -0.58, "HSE06, relaxed": -0.35}, {"member": "cell 4, site 72 (Ga2Zn)", "note": "A form of it settled lower while its hops were searched.", "r²SCAN": 0.52, "HSE06": 0.29, "DD-PBE0": -0.22, "HISS": -0.02, "HSE06, relaxed": 0.27}, {"member": "cell 5, site 101 (Ga2Zn)", "note": "A form of it settled lower while its hops were searched. One of its forms is shallow in r²SCAN.", "HSE06": 0.12, "DD-PBE0": -0.39, "HISS": -0.24, "HSE06, relaxed": 0.1}, {"member": "cell 6, site 89 (Ga2Zn)", "note": "A form of it settled lower while its hops were searched.", "r²SCAN": 0.39, "HSE06": 0.12, "HISS": -0.17, "HSE06, relaxed": 0.1}, {"member": "cell 7, site 116 (Ga2Zn)", "note": "Its charges' forms lie 2.9 Å apart. A form of it settled lower while its hops were searched.", "r²SCAN": 0.29, "HSE06": -0.02, "DD-PBE0": -0.52, "HISS": -0.35, "HSE06, relaxed": -0.04}, {"member": "cell 8, site 152 (Ga2Zn)", "note": "A form of it settled lower while its hops were searched.", "HSE06": 0.26, "DD-PBE0": -0.27, "HISS": -0.16, "HSE06, relaxed": 0.24}]}, {"quantity": "the formation energy at charge +1, in eV", "methods_and_checks": ["Plane-wave PAW DFT in our DFT code, in periodic amorphous cells of about 72 metal atoms that a learned potential quenched and r²SCAN relaxed. r²SCAN found the structures, and the hybrids are single points there. DD-PBE0 has 1/ε∞ of exact exchange, and HISS is a double range-separated hybrid. Each site is an O that was chosen at random, apart from its cell's others. \"HSE06, relaxed\" is no single point, but has each structure converged again in HSE06. At each charge DFT relaxed starting structures about the site. Where a first round of those gave a form of the wanted sort, with an even number of electrons, a learned potential proposed more. The lowest form of that sort was taken, which needn't be the lowest in the cell. Where hops were searched, it then settled, step by step, into any lower minimum that it reaches with its charge kept, either over less than 0.2 eV or, if that minimum is no hop away, by a way no higher than its lowest hop. The film wasn't annealed about it. At +1 it's the ion Cl⁻ at the chosen O's site, or within 2.5 Å of it. At −1, r²SCAN searched for a form that traps two further electrons on metals, of which one lies within 4.2 Å of that site or of the ion. Where there is none, or the level (+1/−1) lies over the conduction edge, it's a shallow donor as far as this search shows, and any such trap is at most metastable. Its starts had the ion at or beside its site, so that form and level are for an ion that has had no time to diffuse away. Parting into a neutral vacancy and a distant ion is often lower, and is estimated apart, where both were calculated. That adds the vacancy's formation energy to that of the added ion that is its cell's lowest in r²SCAN, with no interaction or barrier. Charge 0 wasn't searched, since all three traps of one electron that we tested gave it to the band in a larger cell. A formation energy has the Fermi level at the same method's conduction edge, counts Cl from ½Cl₂ and O from ½O₂ at rest, and has Kumagai and Oba's correction for a charge's images. A level (q/q′) is the Fermi level at which those charges' lowest forms tie. Unless they say otherwise, levels are counted from the same method's conduction edge in the perfect cell, with its atoms at rest, so a positive one is in the band. The valence edge is that cell's highest filled level, and a level under it means that the holes would rather be in the band. Two charges' forms may lie at different places, and what is calculated from both then includes the energy of that move. A site that has no such form, as one that traps nothing, has no value. At 30 sites of ten such defects in three compositions, r²SCAN's search was repeated with up to twice the starts and other random shakes. Of their 55 forms, 51 kept their energy within 0.05 eV. The other four differed by 0.3 to 0.5 eV (20 to 35% of r²SCAN's mean gap), two each way, so a search can miss a lower form. The two that fell were among the five traps beside F or Cl, so the level (+1/−1) may well be too high, there by 0.15 eV. In cells four times as large, relaxed again in r²SCAN at the lower cutoff and with no new search, 55 formation energies moved by 0.13 eV, and 39 levels by 0.12 (root mean squares; both about 9% of that gap). Those of charged added O, of two holes and of two trapped electrons moved by up to 0.5. At the same structures, 16 r²SCAN levels differed in VASP by 0.04 eV, and 47 formation energies by 0.08 (root mean squares; 3 and 6% of that gap). At 15 sites this defect's formation energy at +1 was higher there, by 0.13 eV (9%) on average, for a reason that we haven't traced. From each method's conduction edge, 27 two-electron levels of added O, and of N, F or Cl in an O's place, lay on average 0.60 eV higher in r²SCAN than in the RPA with G₀W₀'s edge, and 0.42 higher in HSE06 (20 and 14% of G₀W₀'s gap). DD-PBE0's and HISS's differed from the RPA's by 2 and 4% of it (root mean squares). No energy or level of this defect in an amorphous film was compared with a measurement, so those and their trends with composition are unchecked. In crystals, the enthalpies of making ZnCl₂, GaCl₃ and InCl₃ from their metals' oxides and Cl₂, with O₂ given off, were compared with measured ones, at 298 K and with r²SCAN's harmonic modes. HSE06's were 0.06 eV off for each Cl (a root mean square; 25% of these small enthalpies), within our bar of 0.2 eV, r²SCAN's 28%, DD-PBE0's 24% and HISS's 9%. HSE06's changes between metals were off by 12% of the measured changes, within our bar of 50%. None has dispersion, which would lower these open crystals, so errors may cancel there. HSE06's gap of amorphous InGaZnO₄ is 21% under measured ones, and DD-PBE0's and HISS's are 8 to 9% over."], "members": [{"member": "cell 1, site 138 (Ga2Zn2)", "note": "Its own metals are GaZn3.", "r²SCAN": 1.52, "HSE06": 1.94, "DD-PBE0": 2.46, "HISS": 2.47, "HSE06, relaxed": 1.95}, {"member": "cell 2, site 115 (Ga2Zn)", "note": "Its own metals are GaZn2.", "r²SCAN": 1.52, "HSE06": 1.89, "DD-PBE0": 2.37, "HISS": 2.33, "HSE06, relaxed": 1.89}, {"member": "cell 3, site 78 (GaZn2)", "r²SCAN": 1.88, "HSE06": 2.35, "DD-PBE0": 2.83, "HISS": 2.74, "HSE06, relaxed": 2.36}, {"member": "cell 4, site 72 (Ga2Zn)", "note": "Its own metals are GaZn2. A form of it settled lower while its hops were searched.", "r²SCAN": 1.95, "HSE06": 2.39, "DD-PBE0": 2.96, "HISS": 2.98, "HSE06, relaxed": 2.41}, {"member": "cell 5, site 101 (Ga2Zn)", "note": "Its own metals are GaZn. A form of it settled lower while its hops were searched.", "r²SCAN": 1.69, "HSE06": 2.13, "DD-PBE0": 2.66, "HISS": 2.65, "HSE06, relaxed": 2.15}, {"member": "cell 6, site 89 (Ga2Zn)", "note": "Its own metals are Zn2. A form of it settled lower while its hops were searched.", "r²SCAN": 2.06, "HSE06": 2.55, "DD-PBE0": 3.04, "HISS": 2.97, "HSE06, relaxed": 2.55}, {"member": "cell 7, site 116 (Ga2Zn)", "note": "Its own metals are GaZn. A form of it settled lower while its hops were searched.", "r²SCAN": 2.39, "HSE06": 2.91, "DD-PBE0": 3.41, "HISS": 3.41, "HSE06, relaxed": 2.93}, {"member": "cell 8, site 152 (Ga2Zn)", "note": "Its own metals are GaZn. A form of it settled lower while its hops were searched.", "r²SCAN": 1.96, "HSE06": 2.48, "DD-PBE0": 3.02, "HISS": 3.06, "HSE06, relaxed": 2.5}], "agreement": {"margin": 0.05, "all methods": {"on_each_member's_sign": {"agree": 8, "disagree": 0}, "on_each_pair's_order": {"agree": 23, "disagree": 1, "too_close_to_tell": 4}}, "HSE06 against r²SCAN": {"on_each_member's_sign": {"agree": 8, "disagree": 0}, "on_each_pair's_order": {"agree": 25, "disagree": 0, "too_close_to_tell": 3}, "mean_difference": 0.459, "mean_absolute_difference_as_percent_of_the_mean_size": 24.5, "mean_absolute_difference_in_changes_between_members_as_percent_of_their_mean_size": 17.9}, "DD-PBE0 against r²SCAN": {"on_each_member's_sign": {"agree": 8, "disagree": 0}, "on_each_pair's_order": {"agree": 25, "disagree": 0, "too_close_to_tell": 3}, "mean_difference": 0.973, "mean_absolute_difference_as_percent_of_the_mean_size": 52.0, "mean_absolute_difference_in_changes_between_members_as_percent_of_their_mean_size": 21.3}, "HISS against r²SCAN": {"on_each_member's_sign": {"agree": 8, "disagree": 0}, "on_each_pair's_order": {"agree": 24, "disagree": 1, "too_close_to_tell": 3}, "mean_difference": 0.955, "mean_absolute_difference_as_percent_of_the_mean_size": 51.0, "mean_absolute_difference_in_changes_between_members_as_percent_of_their_mean_size": 33.3}, "HSE06, relaxed against r²SCAN": {"on_each_member's_sign": {"agree": 8, "disagree": 0}, "on_each_pair's_order": {"agree": 24, "disagree": 0, "too_close_to_tell": 4}, "mean_difference": 0.471, "mean_absolute_difference_as_percent_of_the_mean_size": 25.2, "mean_absolute_difference_in_changes_between_members_as_percent_of_their_mean_size": 19.1}}}, {"quantity": "the formation energy at charge −1, in eV", "methods_and_checks": ["Plane-wave PAW DFT in our DFT code, in periodic amorphous cells of about 72 metal atoms that a learned potential quenched and r²SCAN relaxed. r²SCAN found the structures, and the hybrids are single points there. DD-PBE0 has 1/ε∞ of exact exchange, and HISS is a double range-separated hybrid. Each site is an O that was chosen at random, apart from its cell's others. \"HSE06, relaxed\" is no single point, but has each structure converged again in HSE06. At each charge DFT relaxed starting structures about the site. Where a first round of those gave a form of the wanted sort, with an even number of electrons, a learned potential proposed more. The lowest form of that sort was taken, which needn't be the lowest in the cell. Where hops were searched, it then settled, step by step, into any lower minimum that it reaches with its charge kept, either over less than 0.2 eV or, if that minimum is no hop away, by a way no higher than its lowest hop. The film wasn't annealed about it. At +1 it's the ion Cl⁻ at the chosen O's site, or within 2.5 Å of it. At −1, r²SCAN searched for a form that traps two further electrons on metals, of which one lies within 4.2 Å of that site or of the ion. Where there is none, or the level (+1/−1) lies over the conduction edge, it's a shallow donor as far as this search shows, and any such trap is at most metastable. Its starts had the ion at or beside its site, so that form and level are for an ion that has had no time to diffuse away. Parting into a neutral vacancy and a distant ion is often lower, and is estimated apart, where both were calculated. That adds the vacancy's formation energy to that of the added ion that is its cell's lowest in r²SCAN, with no interaction or barrier. Charge 0 wasn't searched, since all three traps of one electron that we tested gave it to the band in a larger cell. A formation energy has the Fermi level at the same method's conduction edge, counts Cl from ½Cl₂ and O from ½O₂ at rest, and has Kumagai and Oba's correction for a charge's images. A level (q/q′) is the Fermi level at which those charges' lowest forms tie. Unless they say otherwise, levels are counted from the same method's conduction edge in the perfect cell, with its atoms at rest, so a positive one is in the band. The valence edge is that cell's highest filled level, and a level under it means that the holes would rather be in the band. Two charges' forms may lie at different places, and what is calculated from both then includes the energy of that move. A site that has no such form, as one that traps nothing, has no value. At 30 sites of ten such defects in three compositions, r²SCAN's search was repeated with up to twice the starts and other random shakes. Of their 55 forms, 51 kept their energy within 0.05 eV. The other four differed by 0.3 to 0.5 eV (20 to 35% of r²SCAN's mean gap), two each way, so a search can miss a lower form. The two that fell were among the five traps beside F or Cl, so the level (+1/−1) may well be too high, there by 0.15 eV. In cells four times as large, relaxed again in r²SCAN at the lower cutoff and with no new search, 55 formation energies moved by 0.13 eV, and 39 levels by 0.12 (root mean squares; both about 9% of that gap). Those of charged added O, of two holes and of two trapped electrons moved by up to 0.5. At the same structures, 16 r²SCAN levels differed in VASP by 0.04 eV, and 47 formation energies by 0.08 (root mean squares; 3 and 6% of that gap). At 15 sites this defect's formation energy at +1 was higher there, by 0.13 eV (9%) on average, for a reason that we haven't traced. From each method's conduction edge, 27 two-electron levels of added O, and of N, F or Cl in an O's place, lay on average 0.60 eV higher in r²SCAN than in the RPA with G₀W₀'s edge, and 0.42 higher in HSE06 (20 and 14% of G₀W₀'s gap). DD-PBE0's and HISS's differed from the RPA's by 2 and 4% of it (root mean squares). No energy or level of this defect in an amorphous film was compared with a measurement, so those and their trends with composition are unchecked. In crystals, the enthalpies of making ZnCl₂, GaCl₃ and InCl₃ from their metals' oxides and Cl₂, with O₂ given off, were compared with measured ones, at 298 K and with r²SCAN's harmonic modes. HSE06's were 0.06 eV off for each Cl (a root mean square; 25% of these small enthalpies), within our bar of 0.2 eV, r²SCAN's 28%, DD-PBE0's 24% and HISS's 9%. HSE06's changes between metals were off by 12% of the measured changes, within our bar of 50%. None has dispersion, which would lower these open crystals, so errors may cancel there. HSE06's gap of amorphous InGaZnO₄ is 21% under measured ones, and DD-PBE0's and HISS's are 8 to 9% over."], "members": [{"member": "cell 1, site 138 (Ga2Zn2)", "note": "Its own metals are Zn4.", "r²SCAN": 2.5, "HSE06": 2.36, "DD-PBE0": 1.83, "HISS": 2.16, "HSE06, relaxed": 2.33}, {"member": "cell 2, site 115 (Ga2Zn)", "note": "Its own metals are Zn2. One of its forms is shallow in r²SCAN.", "HSE06": 2.47, "DD-PBE0": 1.97, "HISS": 2.37}, {"member": "cell 3, site 78 (GaZn2)", "note": "Its own metals are Zn2.", "r²SCAN": 1.8, "HSE06": 1.69, "DD-PBE0": 1.21, "HISS": 1.57, "HSE06, relaxed": 1.66}, {"member": "cell 4, site 72 (Ga2Zn)", "note": "Its own metals are GaZn2.", "r²SCAN": 2.99, "HSE06": 2.96, "DD-PBE0": 2.53, "HISS": 2.93, "HSE06, relaxed": 2.94}, {"member": "cell 5, site 101 (Ga2Zn)", "note": "One of its forms is shallow in r²SCAN.", "HSE06": 2.38, "DD-PBE0": 1.87, "HISS": 2.17, "HSE06, relaxed": 2.35}, {"member": "cell 6, site 89 (Ga2Zn)", "note": "Its own metals are Ga2Zn2.", "r²SCAN": 2.83, "HSE06": 2.79, "DD-PBE0": 2.29, "HISS": 2.63, "HSE06, relaxed": 2.76}, {"member": "cell 7, site 116 (Ga2Zn)", "note": "Its own metals are Zn.", "r²SCAN": 2.97, "HSE06": 2.88, "DD-PBE0": 2.37, "HISS": 2.7, "HSE06, relaxed": 2.86}, {"member": "cell 8, site 152 (Ga2Zn)", "r²SCAN": 3.03, "HSE06": 3.01, "DD-PBE0": 2.48, "HISS": 2.74, "HSE06, relaxed": 2.98}]}, {"quantity": "the Fermi level at which the ion at charge +1 would take two electrons and part into a neutral vacancy and a distant ion, from the conduction edge, in eV", "methods_and_checks": ["Plane-wave PAW DFT in our DFT code, in periodic amorphous cells of about 72 metal atoms that a learned potential quenched and r²SCAN relaxed. r²SCAN found the structures, and the hybrids are single points there. DD-PBE0 has 1/ε∞ of exact exchange, and HISS is a double range-separated hybrid. Each site is an O that was chosen at random, apart from its cell's others. \"HSE06, relaxed\" is no single point, but has each structure converged again in HSE06. At each charge DFT relaxed starting structures about the site. Where a first round of those gave a form of the wanted sort, with an even number of electrons, a learned potential proposed more. The lowest form of that sort was taken, which needn't be the lowest in the cell. Where hops were searched, it then settled, step by step, into any lower minimum that it reaches with its charge kept, either over less than 0.2 eV or, if that minimum is no hop away, by a way no higher than its lowest hop. The film wasn't annealed about it. At +1 it's the ion Cl⁻ at the chosen O's site, or within 2.5 Å of it. At −1, r²SCAN searched for a form that traps two further electrons on metals, of which one lies within 4.2 Å of that site or of the ion. Where there is none, or the level (+1/−1) lies over the conduction edge, it's a shallow donor as far as this search shows, and any such trap is at most metastable. Its starts had the ion at or beside its site, so that form and level are for an ion that has had no time to diffuse away. Parting into a neutral vacancy and a distant ion is often lower, and is estimated apart, where both were calculated. That adds the vacancy's formation energy to that of the added ion that is its cell's lowest in r²SCAN, with no interaction or barrier. Charge 0 wasn't searched, since all three traps of one electron that we tested gave it to the band in a larger cell. A formation energy has the Fermi level at the same method's conduction edge, counts Cl from ½Cl₂ and O from ½O₂ at rest, and has Kumagai and Oba's correction for a charge's images. A level (q/q′) is the Fermi level at which those charges' lowest forms tie. Unless they say otherwise, levels are counted from the same method's conduction edge in the perfect cell, with its atoms at rest, so a positive one is in the band. The valence edge is that cell's highest filled level, and a level under it means that the holes would rather be in the band. Two charges' forms may lie at different places, and what is calculated from both then includes the energy of that move. A site that has no such form, as one that traps nothing, has no value. At 30 sites of ten such defects in three compositions, r²SCAN's search was repeated with up to twice the starts and other random shakes. Of their 55 forms, 51 kept their energy within 0.05 eV. The other four differed by 0.3 to 0.5 eV (20 to 35% of r²SCAN's mean gap), two each way, so a search can miss a lower form. The two that fell were among the five traps beside F or Cl, so the level (+1/−1) may well be too high, there by 0.15 eV. In cells four times as large, relaxed again in r²SCAN at the lower cutoff and with no new search, 55 formation energies moved by 0.13 eV, and 39 levels by 0.12 (root mean squares; both about 9% of that gap). Those of charged added O, of two holes and of two trapped electrons moved by up to 0.5. At the same structures, 16 r²SCAN levels differed in VASP by 0.04 eV, and 47 formation energies by 0.08 (root mean squares; 3 and 6% of that gap). At 15 sites this defect's formation energy at +1 was higher there, by 0.13 eV (9%) on average, for a reason that we haven't traced. From each method's conduction edge, 27 two-electron levels of added O, and of N, F or Cl in an O's place, lay on average 0.60 eV higher in r²SCAN than in the RPA with G₀W₀'s edge, and 0.42 higher in HSE06 (20 and 14% of G₀W₀'s gap). DD-PBE0's and HISS's differed from the RPA's by 2 and 4% of it (root mean squares). No energy or level of this defect in an amorphous film was compared with a measurement, so those and their trends with composition are unchecked. In crystals, the enthalpies of making ZnCl₂, GaCl₃ and InCl₃ from their metals' oxides and Cl₂, with O₂ given off, were compared with measured ones, at 298 K and with r²SCAN's harmonic modes. HSE06's were 0.06 eV off for each Cl (a root mean square; 25% of these small enthalpies), within our bar of 0.2 eV, r²SCAN's 28%, DD-PBE0's 24% and HISS's 9%. HSE06's changes between metals were off by 12% of the measured changes, within our bar of 50%. None has dispersion, which would lower these open crystals, so errors may cancel there. HSE06's gap of amorphous InGaZnO₄ is 21% under measured ones, and DD-PBE0's and HISS's are 8 to 9% over."], "members": [{"member": "cell 1, site 138 (Ga2Zn2)", "r²SCAN": 0.92, "HSE06": 0.71, "DD-PBE0": 0.25, "HISS": 0.51, "HSE06, relaxed": 0.69}, {"member": "cell 2, site 115 (Ga2Zn)", "r²SCAN": -0.13, "HSE06": -0.42, "DD-PBE0": -0.96, "HISS": -0.81, "HSE06, relaxed": -0.44}, {"member": "cell 3, site 78 (GaZn2)", "r²SCAN": -0.1, "HSE06": -0.37, "DD-PBE0": -0.85, "HISS": -0.62, "HSE06, relaxed": -0.39}, {"member": "cell 4, site 72 (Ga2Zn)", "note": "A form of it settled lower while its hops were searched.", "r²SCAN": 0.2, "HSE06": -0.07, "DD-PBE0": -0.63, "HISS": -0.51, "HSE06, relaxed": -0.08}, {"member": "cell 5, site 101 (Ga2Zn)", "note": "A form of it settled lower while its hops were searched.", "r²SCAN": 0.47, "HSE06": 0.22, "DD-PBE0": -0.29, "HISS": -0.12, "HSE06, relaxed": 0.2}, {"member": "cell 6, site 89 (Ga2Zn)", "note": "A form of it settled lower while its hops were searched.", "r²SCAN": 0.68, "HSE06": 0.43, "DD-PBE0": -0.07, "HISS": 0.17, "HSE06, relaxed": 0.41}, {"member": "cell 7, site 116 (Ga2Zn)", "note": "A form of it settled lower while its hops were searched.", "r²SCAN": 0.25, "HSE06": -0.03, "DD-PBE0": -0.52, "HISS": -0.35, "HSE06, relaxed": -0.05}, {"member": "cell 8, site 152 (Ga2Zn)", "note": "A form of it settled lower while its hops were searched.", "r²SCAN": 0.36, "HSE06": 0.09, "DD-PBE0": -0.42, "HISS": -0.2, "HSE06, relaxed": 0.07}], "agreement": {"margin": 0.05, "all methods": {"on_each_member's_sign": {"agree": 3, "disagree": 5}, "on_each_pair's_order": {"agree": 26, "disagree": 0, "too_close_to_tell": 2}}, "HSE06 against r²SCAN": {"on_each_member's_sign": {"agree": 6, "disagree": 1, "too_close_to_tell": 1}, "on_each_pair's_order": {"agree": 26, "disagree": 0, "too_close_to_tell": 2}, "mean_difference": -0.261, "mean_absolute_difference_as_percent_of_the_mean_size": 67.2, "mean_absolute_difference_in_changes_between_members_as_percent_of_their_mean_size": 6.3}, "DD-PBE0 against r²SCAN": {"on_each_member's_sign": {"agree": 3, "disagree": 5}, "on_each_pair's_order": {"agree": 26, "disagree": 0, "too_close_to_tell": 2}, "mean_difference": -0.768, "mean_absolute_difference_as_percent_of_the_mean_size": 197.4, "mean_absolute_difference_in_changes_between_members_as_percent_of_their_mean_size": 13.3}, "HISS against r²SCAN": {"on_each_member's_sign": {"agree": 4, "disagree": 4}, "on_each_pair's_order": {"agree": 26, "disagree": 0, "too_close_to_tell": 2}, "mean_difference": -0.573, "mean_absolute_difference_as_percent_of_the_mean_size": 147.3, "mean_absolute_difference_in_changes_between_members_as_percent_of_their_mean_size": 26.5}, "HSE06, relaxed against r²SCAN": {"on_each_member's_sign": {"agree": 6, "disagree": 1, "too_close_to_tell": 1}, "on_each_pair's_order": {"agree": 26, "disagree": 0, "too_close_to_tell": 2}, "mean_difference": -0.28, "mean_absolute_difference_as_percent_of_the_mean_size": 72.0, "mean_absolute_difference_in_changes_between_members_as_percent_of_their_mean_size": 6.4}}}, {"quantity": "the energy of filling the same site's vacancy from ½Cl₂, from charge 0 to +1, with electrons at the conduction edge, in eV", "methods_and_checks": ["Plane-wave PAW DFT in our DFT code, in periodic amorphous cells of about 72 metal atoms that a learned potential quenched and r²SCAN relaxed. r²SCAN found the structures, and the hybrids are single points there. DD-PBE0 has 1/ε∞ of exact exchange, and HISS is a double range-separated hybrid. Each site is an O that was chosen at random, apart from its cell's others. \"HSE06, relaxed\" is no single point, but has each structure converged again in HSE06. At each charge DFT relaxed starting structures about the site. Where a first round of those gave a form of the wanted sort, with an even number of electrons, a learned potential proposed more. The lowest form of that sort was taken, which needn't be the lowest in the cell. Where hops were searched, it then settled, step by step, into any lower minimum that it reaches with its charge kept, either over less than 0.2 eV or, if that minimum is no hop away, by a way no higher than its lowest hop. The film wasn't annealed about it. At +1 it's the ion Cl⁻ at the chosen O's site, or within 2.5 Å of it. At −1, r²SCAN searched for a form that traps two further electrons on metals, of which one lies within 4.2 Å of that site or of the ion. Where there is none, or the level (+1/−1) lies over the conduction edge, it's a shallow donor as far as this search shows, and any such trap is at most metastable. Its starts had the ion at or beside its site, so that form and level are for an ion that has had no time to diffuse away. Parting into a neutral vacancy and a distant ion is often lower, and is estimated apart, where both were calculated. That adds the vacancy's formation energy to that of the added ion that is its cell's lowest in r²SCAN, with no interaction or barrier. Charge 0 wasn't searched, since all three traps of one electron that we tested gave it to the band in a larger cell. A formation energy has the Fermi level at the same method's conduction edge, counts Cl from ½Cl₂ and O from ½O₂ at rest, and has Kumagai and Oba's correction for a charge's images. A level (q/q′) is the Fermi level at which those charges' lowest forms tie. Unless they say otherwise, levels are counted from the same method's conduction edge in the perfect cell, with its atoms at rest, so a positive one is in the band. The valence edge is that cell's highest filled level, and a level under it means that the holes would rather be in the band. Two charges' forms may lie at different places, and what is calculated from both then includes the energy of that move. A site that has no such form, as one that traps nothing, has no value. At 30 sites of ten such defects in three compositions, r²SCAN's search was repeated with up to twice the starts and other random shakes. Of their 55 forms, 51 kept their energy within 0.05 eV. The other four differed by 0.3 to 0.5 eV (20 to 35% of r²SCAN's mean gap), two each way, so a search can miss a lower form. The two that fell were among the five traps beside F or Cl, so the level (+1/−1) may well be too high, there by 0.15 eV. In cells four times as large, relaxed again in r²SCAN at the lower cutoff and with no new search, 55 formation energies moved by 0.13 eV, and 39 levels by 0.12 (root mean squares; both about 9% of that gap). Those of charged added O, of two holes and of two trapped electrons moved by up to 0.5. At the same structures, 16 r²SCAN levels differed in VASP by 0.04 eV, and 47 formation energies by 0.08 (root mean squares; 3 and 6% of that gap). At 15 sites this defect's formation energy at +1 was higher there, by 0.13 eV (9%) on average, for a reason that we haven't traced. From each method's conduction edge, 27 two-electron levels of added O, and of N, F or Cl in an O's place, lay on average 0.60 eV higher in r²SCAN than in the RPA with G₀W₀'s edge, and 0.42 higher in HSE06 (20 and 14% of G₀W₀'s gap). DD-PBE0's and HISS's differed from the RPA's by 2 and 4% of it (root mean squares). No energy or level of this defect in an amorphous film was compared with a measurement, so those and their trends with composition are unchecked. In crystals, the enthalpies of making ZnCl₂, GaCl₃ and InCl₃ from their metals' oxides and Cl₂, with O₂ given off, were compared with measured ones, at 298 K and with r²SCAN's harmonic modes. HSE06's were 0.06 eV off for each Cl (a root mean square; 25% of these small enthalpies), within our bar of 0.2 eV, r²SCAN's 28%, DD-PBE0's 24% and HISS's 9%. HSE06's changes between metals were off by 12% of the measured changes, within our bar of 50%. None has dispersion, which would lower these open crystals, so errors may cancel there. HSE06's gap of amorphous InGaZnO₄ is 21% under measured ones, and DD-PBE0's and HISS's are 8 to 9% over."], "members": [{"member": "cell 1, site 138 (Ga2Zn2)", "r²SCAN": -2.95, "HSE06": -2.41, "DD-PBE0": -2.02, "HISS": -2.35, "HSE06, relaxed": -2.39}, {"member": "cell 2, site 115 (Ga2Zn)", "r²SCAN": -1.86, "HSE06": -1.28, "DD-PBE0": -0.88, "HISS": -1.19, "HSE06, relaxed": -1.27}, {"member": "cell 3, site 78 (GaZn2)", "r²SCAN": -1.76, "HSE06": -1.15, "DD-PBE0": -0.82, "HISS": -1.23, "HSE06, relaxed": -1.14}, {"member": "cell 4, site 72 (Ga2Zn)", "r²SCAN": -2.16, "HSE06": -1.58, "DD-PBE0": -1.11, "HISS": -1.39, "HSE06, relaxed": -1.55}, {"member": "cell 5, site 101 (Ga2Zn)", "r²SCAN": -2.13, "HSE06": -1.57, "DD-PBE0": -1.17, "HISS": -1.47, "HSE06, relaxed": -1.55}, {"member": "cell 6, site 89 (Ga2Zn)", "r²SCAN": -2.28, "HSE06": -1.68, "DD-PBE0": -1.29, "HISS": -1.68, "HSE06, relaxed": -1.67}, {"member": "cell 7, site 116 (Ga2Zn)", "r²SCAN": -1.93, "HSE06": -1.28, "DD-PBE0": -0.89, "HISS": -1.17, "HSE06, relaxed": -1.26}, {"member": "cell 8, site 152 (Ga2Zn)", "r²SCAN": -1.59, "HSE06": -0.94, "DD-PBE0": -0.51, "HISS": -0.8, "HSE06, relaxed": -0.92}], "agreement": {"margin": 0.05, "all methods": {"on_each_member's_sign": {"agree": 8, "disagree": 0}, "on_each_pair's_order": {"agree": 24, "disagree": 1, "too_close_to_tell": 3}}, "HSE06 against r²SCAN": {"on_each_member's_sign": {"agree": 8, "disagree": 0}, "on_each_pair's_order": {"agree": 26, "disagree": 0, "too_close_to_tell": 2}, "mean_difference": 0.596, "mean_absolute_difference_as_percent_of_the_mean_size": 28.6, "mean_absolute_difference_in_changes_between_members_as_percent_of_their_mean_size": 10.1}, "DD-PBE0 against r²SCAN": {"on_each_member's_sign": {"agree": 8, "disagree": 0}, "on_each_pair's_order": {"agree": 26, "disagree": 0, "too_close_to_tell": 2}, "mean_difference": 0.996, "mean_absolute_difference_as_percent_of_the_mean_size": 47.8, "mean_absolute_difference_in_changes_between_members_as_percent_of_their_mean_size": 14.0}, "HISS against r²SCAN": {"on_each_member's_sign": {"agree": 8, "disagree": 0}, "on_each_pair's_order": {"agree": 24, "disagree": 1, "too_close_to_tell": 3}, "mean_difference": 0.673, "mean_absolute_difference_as_percent_of_the_mean_size": 32.3, "mean_absolute_difference_in_changes_between_members_as_percent_of_their_mean_size": 23.9}, "HSE06, relaxed against r²SCAN": {"on_each_member's_sign": {"agree": 8, "disagree": 0}, "on_each_pair's_order": {"agree": 26, "disagree": 0, "too_close_to_tell": 2}, "mean_difference": 0.614, "mean_absolute_difference_as_percent_of_the_mean_size": 29.5, "mean_absolute_difference_in_changes_between_members_as_percent_of_their_mean_size": 9.9}}}, {"quantity": "the energy of filling the same site's vacancy from ½Cl₂, from charge +2 to +1, with electrons at the conduction edge, in eV", "methods_and_checks": ["Plane-wave PAW DFT in our DFT code, in periodic amorphous cells of about 72 metal atoms that a learned potential quenched and r²SCAN relaxed. r²SCAN found the structures, and the hybrids are single points there. DD-PBE0 has 1/ε∞ of exact exchange, and HISS is a double range-separated hybrid. Each site is an O that was chosen at random, apart from its cell's others. \"HSE06, relaxed\" is no single point, but has each structure converged again in HSE06. At each charge DFT relaxed starting structures about the site. Where a first round of those gave a form of the wanted sort, with an even number of electrons, a learned potential proposed more. The lowest form of that sort was taken, which needn't be the lowest in the cell. Where hops were searched, it then settled, step by step, into any lower minimum that it reaches with its charge kept, either over less than 0.2 eV or, if that minimum is no hop away, by a way no higher than its lowest hop. The film wasn't annealed about it. At +1 it's the ion Cl⁻ at the chosen O's site, or within 2.5 Å of it. At −1, r²SCAN searched for a form that traps two further electrons on metals, of which one lies within 4.2 Å of that site or of the ion. Where there is none, or the level (+1/−1) lies over the conduction edge, it's a shallow donor as far as this search shows, and any such trap is at most metastable. Its starts had the ion at or beside its site, so that form and level are for an ion that has had no time to diffuse away. Parting into a neutral vacancy and a distant ion is often lower, and is estimated apart, where both were calculated. That adds the vacancy's formation energy to that of the added ion that is its cell's lowest in r²SCAN, with no interaction or barrier. Charge 0 wasn't searched, since all three traps of one electron that we tested gave it to the band in a larger cell. A formation energy has the Fermi level at the same method's conduction edge, counts Cl from ½Cl₂ and O from ½O₂ at rest, and has Kumagai and Oba's correction for a charge's images. A level (q/q′) is the Fermi level at which those charges' lowest forms tie. Unless they say otherwise, levels are counted from the same method's conduction edge in the perfect cell, with its atoms at rest, so a positive one is in the band. The valence edge is that cell's highest filled level, and a level under it means that the holes would rather be in the band. Two charges' forms may lie at different places, and what is calculated from both then includes the energy of that move. A site that has no such form, as one that traps nothing, has no value. At 30 sites of ten such defects in three compositions, r²SCAN's search was repeated with up to twice the starts and other random shakes. Of their 55 forms, 51 kept their energy within 0.05 eV. The other four differed by 0.3 to 0.5 eV (20 to 35% of r²SCAN's mean gap), two each way, so a search can miss a lower form. The two that fell were among the five traps beside F or Cl, so the level (+1/−1) may well be too high, there by 0.15 eV. In cells four times as large, relaxed again in r²SCAN at the lower cutoff and with no new search, 55 formation energies moved by 0.13 eV, and 39 levels by 0.12 (root mean squares; both about 9% of that gap). Those of charged added O, of two holes and of two trapped electrons moved by up to 0.5. At the same structures, 16 r²SCAN levels differed in VASP by 0.04 eV, and 47 formation energies by 0.08 (root mean squares; 3 and 6% of that gap). At 15 sites this defect's formation energy at +1 was higher there, by 0.13 eV (9%) on average, for a reason that we haven't traced. From each method's conduction edge, 27 two-electron levels of added O, and of N, F or Cl in an O's place, lay on average 0.60 eV higher in r²SCAN than in the RPA with G₀W₀'s edge, and 0.42 higher in HSE06 (20 and 14% of G₀W₀'s gap). DD-PBE0's and HISS's differed from the RPA's by 2 and 4% of it (root mean squares). No energy or level of this defect in an amorphous film was compared with a measurement, so those and their trends with composition are unchecked. In crystals, the enthalpies of making ZnCl₂, GaCl₃ and InCl₃ from their metals' oxides and Cl₂, with O₂ given off, were compared with measured ones, at 298 K and with r²SCAN's harmonic modes. HSE06's were 0.06 eV off for each Cl (a root mean square; 25% of these small enthalpies), within our bar of 0.2 eV, r²SCAN's 28%, DD-PBE0's 24% and HISS's 9%. HSE06's changes between metals were off by 12% of the measured changes, within our bar of 50%. None has dispersion, which would lower these open crystals, so errors may cancel there. HSE06's gap of amorphous InGaZnO₄ is 21% under measured ones, and DD-PBE0's and HISS's are 8 to 9% over."], "members": [{"member": "cell 1, site 138 (Ga2Zn2)", "r²SCAN": -3.28, "HSE06": -3.28, "DD-PBE0": -3.9, "HISS": -3.89, "HSE06, relaxed": -3.29}, {"member": "cell 2, site 115 (Ga2Zn)", "r²SCAN": -2.65, "HSE06": -2.58, "DD-PBE0": -3.17, "HISS": -3.09}, {"member": "cell 3, site 78 (GaZn2)", "r²SCAN": -2.98, "HSE06": -2.97, "DD-PBE0": -3.65, "HISS": -3.71, "HSE06, relaxed": -2.98}, {"member": "cell 4, site 72 (Ga2Zn)", "r²SCAN": -2.04, "HSE06": -1.97, "HISS": -2.18, "HSE06, relaxed": -1.98}, {"member": "cell 5, site 101 (Ga2Zn)", "r²SCAN": -2.99, "HSE06": -3.01, "DD-PBE0": -3.6, "HISS": -3.56, "HSE06, relaxed": -3.02}, {"member": "cell 6, site 89 (Ga2Zn)", "r²SCAN": -3.13, "HSE06": -3.09, "DD-PBE0": -3.68, "HISS": -3.64, "HSE06, relaxed": -3.09}, {"member": "cell 7, site 116 (Ga2Zn)", "r²SCAN": -3.28, "HSE06": -3.26, "DD-PBE0": -3.93, "HISS": -3.94, "HSE06, relaxed": -3.27}, {"member": "cell 8, site 152 (Ga2Zn)", "r²SCAN": -2.25, "HSE06": -2.1, "DD-PBE0": -2.68, "HISS": -2.57, "HSE06, relaxed": -2.11}]}, {"quantity": "the barrier of the lowest hop found at charge +1 (Cl moves to another place), in eV", "methods_and_checks": ["Plane-wave PAW DFT in our DFT code, in periodic amorphous cells of about 72 metal atoms that a learned potential quenched and r²SCAN relaxed. r²SCAN found the structures, and the hybrids are single points there. DD-PBE0 has 1/ε∞ of exact exchange, and HISS is a double range-separated hybrid. Each site is an O that was chosen at random, apart from its cell's others. \"HSE06, relaxed\" is no single point, but has each structure converged again in HSE06. At each charge DFT relaxed starting structures about the site. Where a first round of those gave a form of the wanted sort, with an even number of electrons, a learned potential proposed more. The lowest form of that sort was taken, which needn't be the lowest in the cell. Where hops were searched, it then settled, step by step, into any lower minimum that it reaches with its charge kept, either over less than 0.2 eV or, if that minimum is no hop away, by a way no higher than its lowest hop. The film wasn't annealed about it. At +1 it's the ion Cl⁻ at the chosen O's site, or within 2.5 Å of it. At −1, r²SCAN searched for a form that traps two further electrons on metals, of which one lies within 4.2 Å of that site or of the ion. Where there is none, or the level (+1/−1) lies over the conduction edge, it's a shallow donor as far as this search shows, and any such trap is at most metastable. Its starts had the ion at or beside its site, so that form and level are for an ion that has had no time to diffuse away. Parting into a neutral vacancy and a distant ion is often lower, and is estimated apart, where both were calculated. That adds the vacancy's formation energy to that of the added ion that is its cell's lowest in r²SCAN, with no interaction or barrier. Charge 0 wasn't searched, since all three traps of one electron that we tested gave it to the band in a larger cell. A hop moves the defect by over 1.5 Å, or changes which anions are bonded to each other. It keeps its charge all the way, and in r²SCAN has a barrier back of at least 0.15 eV. Ways on which the charge leaves for a band weren't aimed at, and don't count. A move of under 2.5 Å counts only if the ion both loses a metal and gains one. Changing places with an O was hardly searched. A hop may only cross the void that it's in, and leaving that can take several times as much, so the lowest doesn't show how mobile it is. Its hops were aimed at places between the film's atoms. Most leave its own site vacant, though an O may move in. Those by way of a second vacancy, which may be far lower, weren't searched. A hop's barrier is r²SCAN's highest saddle over the start, with no zero-point energy or correction for images. Where it has several, those within 0.1 eV of that one were tested too, and some lower ones, as where its prefactor is large. Its rate adds the waiting time over any of them that lengthens the wait by a quarter or more in some method. An untested one may still be the slowest. A rate is along that one way, and counts no time in any minimum but the start. A hop's end may fall further. A single hop may be undone, so these aren't the activation energies of diffusion. A hop is a site's lowest of its sort in r²SCAN, even where the defect would sooner ionise. A site has no value where none of that sort was converged, and may have none where its search suggests a lower one, so those that have one needn't be typical. Nor has it one in a method in which the hop is shallow, with a filled level at its start or a counted saddle over the conduction edge or within 0.3 eV of it. Of a site's hops that end with the same sort of bonds among anions, only the lowest counts, and none does where a lower way was left unjoined. At 14 sites of seven such defects in two compositions, r²SCAN's search was repeated with about twice the starts and paths. Two, of F and Cl in an O's place, found lower starts and hadn't ended. Of the others' 14 lowest barriers, eight stayed within 0.05 eV, and six fell, by 3 to 23%, so a lower hop is often missed. Converged again in cells four times as large, in r²SCAN at the lower cutoff, 13 barriers moved by 0.06 eV (root mean square; 4% of their mean), and one of them by about 20%. Another, which moves 26 atoms, didn't converge there. At the same structures, 94 r²SCAN barriers, none of them O₂'s, differed in VASP by 0.05 eV (root mean square; 4% of their mean), and the oxide ion's by 9%. Against the RPA at the same structures, 131 barriers of F, Cl, N₂ and the oxide ion differed by 8% in r²SCAN, 4% in HSE06, 5% in DD-PBE0 and 14% in HISS (root mean squares, over their mean of 1.3 eV). These defects' prefactors weren't tested, and nor was the harmonic approximation. We know of no measured barrier or rate that is surely this defect's, so these values are unchecked."], "members": [{"member": "cell 1, site 138 (Ga2Zn2)", "note": "Its own metals are GaZn3.", "r²SCAN": 2.11, "HSE06": 2.23, "DD-PBE0": 2.3, "HSE06, relaxed": 2.24}, {"member": "cell 2, site 115 (Ga2Zn)", "note": "Its own metals are GaZn2.", "r²SCAN": 1.3, "HSE06": 1.37, "DD-PBE0": 1.42, "HISS": 1.57, "HSE06, relaxed": 1.37}, {"member": "cell 3, site 78 (GaZn2)", "r²SCAN": 0.6, "HSE06": 0.62, "DD-PBE0": 0.66, "HISS": 0.78, "HSE06, relaxed": 0.62}, {"member": "cell 4, site 72 (Ga2Zn)", "note": "Its own metals are GaZn2. It starts from a lower form than the first search's, into which it settled.", "r²SCAN": 1.43, "HSE06": 1.51, "DD-PBE0": 1.54, "HISS": 1.72, "HSE06, relaxed": 1.51}, {"member": "cell 5, site 101 (Ga2Zn)", "note": "Its own metals are GaZn. It starts from a lower form than the first search's, into which it settled.", "r²SCAN": 1.85, "HSE06": 1.87, "DD-PBE0": 1.86, "HISS": 1.89, "HSE06, relaxed": 1.85}, {"member": "cell 6, site 89 (Ga2Zn)", "note": "Its own metals are Zn2. It starts from a lower form than the first search's, into which it settled.", "r²SCAN": 1.18, "HSE06": 1.12, "DD-PBE0": 1.13, "HISS": 1.11, "HSE06, relaxed": 1.1}, {"member": "cell 7, site 116 (Ga2Zn)", "note": "Its own metals are GaZn. It starts from a lower form than the first search's, into which it settled.", "r²SCAN": 1.62, "HSE06": 1.68, "DD-PBE0": 1.76, "HISS": 1.92, "HSE06, relaxed": 1.67}, {"member": "cell 8, site 152 (Ga2Zn)", "note": "Its own metals are GaZn. It starts from a lower form than the first search's, into which it settled.", "r²SCAN": 2.22, "HSE06": 2.28, "DD-PBE0": 2.26, "HISS": 2.31, "HSE06, relaxed": 2.27}]}]}